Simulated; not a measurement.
{"formula": "In2GaAs3", "space_group": "I-4m2", "property": "electric field gradients and quadrupole couplings", "method": {"name": "r²SCAN+rVV10", "program": "dft", "known_error": "In our tests on 74 crystals, 83 quadrupole couplings of various elements lay typically 10% from the measured ones, and within 25% four times in five, though small ones can be far off."}, "notes": ["The gradients are for atoms at rest. Vzz is the tensor's principal value of largest size. A coupling is the size of eQVzz/h, for the isotope's tabulated quadrupole moment Q (Stone, IAEA, INDC(NDS)-0833, 2021). A site's number counts its element's sites in the structure's order.", "Spin–orbit coupling is left out, which can move the gradients at and beside In. In our tests it moved some heavy elements' by next to nothing, and Bi's in Bi₂Se₃ by over half."], "caution": "Some of these results are doubtful; see the notes after them.", "values": {"sites": {"In": {"Vzz_1e21_V_per_m2": -1.9, "asymmetry": 0.56, "isotope": "115In", "quadrupole_coupling_size_MHz": 35.4, "highest_NQR_line_MHz": 5.75}, "Ga": {"Vzz_1e21_V_per_m2": 1.84, "asymmetry": 0.0, "isotope": "69Ga", "quadrupole_coupling_size_MHz": 7.61, "highest_NQR_line_MHz": 3.8}, "As1": {"Vzz_1e21_V_per_m2": 1.78, "asymmetry": 0.0, "Vzz_axis": "along c", "isotope": "75As", "quadrupole_coupling_size_MHz": 13.4, "highest_NQR_line_MHz": 6.68}, "As2": {"Vzz_1e21_V_per_m2": 3.07, "asymmetry": 0.84, "Vzz_axis": "at right angles to c", "isotope": "75As", "quadrupole_coupling_size_MHz": 23.1, "highest_NQR_line_MHz": 12.8}}}, "structure": {"cell": {"a": 4.19, "c": 17.892}, "sites": [["In", "4e", 0, 0, 0.3373], ["Ga", "2a", 0, 0, 0], ["As", "2c", 0, 0.5, 0.25], ["As", "4f", 0, 0.5, 0.5748]], "relaxed_in": "r²SCAN+rVV10", "starting_structure": "a calculated one from the Materials Project"}, "ground_state": {"method": "r²SCAN+rVV10", "program": "dft", "energy_above_hull_meV_per_atom": 21, "magnetic_order": "none"}, "notes_on_the_results": {"notes": ["By Löwdin's projections, As1's p orbital along the axis of Vzz holds 1.24 electrons, and the two across it 1.26 each on average; As2's p orbital along the axis of Vzz holds 1.20 electrons, and the two across it 1.25 each on average. These counts move charge from anions to cations, so they compare only between sites with like neighbours, and to about 0.03 electron. In our tests an imbalance of under 0.2 electron followed the gradient poorly.", "Where the asymmetry is near 1, Vzz's sign and axis say little.", "The remaining notes are on the crystal's structure and ground state.", "In r²SCAN+rVV10, a gap as narrow as this crystal's is often half the real one, or less."]}, "run_times": {"this_property": ["r²SCAN+rVV10 single point with electric field gradients (6 atoms, 243 k-points): 11 s on 4 vCPUs (AMD EPYC).", "r²SCAN+rVV10 single point (6 atoms, 243 k-points): 13 s on 4 vCPUs (AMD EPYC).", "Together these used 96 vCPU-seconds."]}}